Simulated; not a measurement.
{"formula": "PrFe4P12", "space_group": "Im-3", "property": "electric field gradients and quadrupole couplings", "method": {"name": "r²SCAN", "program": "our DFT code", "known_error": "In our tests on 74 crystals, 83 quadrupole couplings of various elements lay typically 10% from the measured ones, and within 25% four times in five, though small ones can be far off."}, "notes": ["The gradients are for atoms at rest. Vzz is the tensor's principal value of largest size.", "In our tests on five metals of lanthanides with 4f in the core, each relaxed in both codes, our DFT code's and VASP's gradients at atoms other than the lanthanide and Pt differed by up to a quarter, and small ones and their asymmetries by more.", "The remaining notes are on the crystal's structure and ground state.", "Pr is calculated as trivalent, with its 4f electrons held in the core, so their moment and levels are left out. Its PAW file is pslibrary's, regenerated with an added f projector that was set by agreement with VASP.", "r²SCAN puts the magnetic metals Cr, Fe and Co too low in energy beside many of their compounds, so one that has been made can seem unstable, most of all where that element is among its competing phases."], "caution": "Some of these results are doubtful; see the notes after them.", "structure": {"cell": {"a": 7.798}, "sites": [["Pr", "2a", 0, 0, 0], ["Fe", "8c", 0.25, 0.25, 0.25], ["P", "24g", 0, 0.1511, 0.3536]], "relaxed_in": "r²SCAN", "starting_structure": "a measured one from the Crystallography Open Database"}, "values": {"sites": {"Pr": {"Vzz_1e21_V_per_m2": 0.0}, "Fe": {"Vzz_1e21_V_per_m2": 2.68, "asymmetry": 0.0, "Vzz_axis": "along ⟨111⟩"}, "P": {"Vzz_1e21_V_per_m2": -5.47, "asymmetry": 0.7}}}, "ground_state": {"method": "r²SCAN", "program": "our DFT code", "energy_above_hull_meV_per_atom": 16, "magnetic_order_without_4f_moments": "none"}, "notes_on_the_results": {"notes": ["Among the atoms of Fe, Vzz lies along 4 different directions.", "By Löwdin's projections, Fe's d orbitals hold 7.11 electrons, and dxy + dx²−y² − (dxz + dyz)/2 − dz² is −0.05, with z along the axis of Vzz. These counts move charge from anions to cations, so they compare only between sites with like neighbours, and to about 0.03 electron. A positive imbalance makes Vzz more positive, but uneven p orbitals, which aren't counted, often outweigh it.", "At P, a coarser mesh of k-points may change the gradient by up to a quarter, or by 0.04 × 10²¹ V/m² where it is small."]}, "run_times": {"this_property": ["Our DFT code, r²SCAN single point with electric field gradients (17 atoms, 864 k-points): 8 s on 16 vCPUs (AMD EPYC).", "Our DFT code, r²SCAN single point with electric field gradients (17 atoms, 8×8×8 k-mesh): 19 s on 4 vCPUs (AMD EPYC).", "Our DFT code, r²SCAN single point (17 atoms, 8×8×8 k-mesh): 24 s on 4 vCPUs (AMD EPYC).", "Together these used 5.0 vCPU-minutes."]}}